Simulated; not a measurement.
{"formula": "CaWO4", "space_group": "I4_1/a", "property": "the optical frequencies, with the atoms that move in each", "method": {"name": "lattice dynamics at Γ, starting from the crystal as relaxed in r²SCANh", "program": "our DFT code", "run_in": "r²SCANh", "as_run": ["Our DFT code calculated the vibrations at Γ by perturbation theory in r²SCANh, for the relaxed crystal. The force constants come from a coarser k-mesh than usual, and are corrected by the change that r²SCAN shows between the two."], "in_general": "The harmonic frequencies at the zone centre of the primitive cell are calculated in the ground state's own method and magnetic order, for a metal or an insulator. They leave out the longitudinal shift, anharmonicity and the rest of the zone, so they can't show that a crystal is stable. Against 15 or more crystals' measurements, r²SCAN's and HSE06's highest frequency was typically 2 or 3% off, more if soft. Our DFT code gives the force constants, or VASP the forces on displaced atoms, from which our own scripts take them. The scripts impose the crystal's symmetry and the acoustic sum rule, and find the modes."}, "notes": ["Our DFT code calculated the vibrations at Γ by perturbation theory in r²SCANh, for the relaxed crystal. The force constants come from a coarser k-mesh than usual, and are corrected by the change that r²SCAN shows between the two."], "values": {"lowest_optical_vibration_at_Γ_in_cm⁻¹": 86, "highest_vibration_at_Γ_without_the_longitudinal_shift_in_cm⁻¹": 943}, "structure": {"origin_choice": 2, "cell": {"a": 5.233, "c": 11.321}, "sites": [["Ca", "4a", 0, 0.25, 0.125], ["W", "4b", 0, 0.25, 0.625], ["O", "16f", 0.1532, 0.009, 0.7108]], "relaxed_in": "r²SCANh", "starting_structure": "a measured one from the Crystallography Open Database"}, "notes_on_the_results": {"notes": ["Optical vibrations at Γ in cm⁻¹, each with the element that has the largest share of its kinetic energy: 86 (84% W), 120 (×2, 80% W), 146 (×2, 95% O), 179 (62% Ca), 198 (×2, 94% Ca), 204 (×2, 83% Ca), 219 (100% O), 225 (94% Ca), 243 (75% O), 275 (100% O), 281 (×2, 93% O), 311 (×2, 90% O), 338 (96% O), 338 (100% O), 410 (97% O), 413 (×2, 96% O), 443 (97% O), 448 (100% O), 795 (90% O), 805 (×2, 87% O), 810 (×2, 89% O), 852 (87% O), 938 (100% O), 943 (100% O). In a polar crystal these are the transverse frequencies.", "Each element's frequency in cm⁻¹, if one of its atoms moved in every primitive cell, all in step, with the other atoms held, as a root mean square over sites and directions: Ca 203, W 302 and O 537. The root mean square of all the frequencies at Γ, with the three acoustic ones as zero, is 463 cm⁻¹."]}, "run_times": {"this_calculation": ["Our DFT code, r²SCANh DFPT Γ-point phonons with their ground state (12 atoms, 32 k-points): 15 min on 16 vCPUs (Intel Xeon).", "Our DFT code, r²SCAN DFPT Γ-point phonons with their ground state, 2 runs (12 atoms): 36 s (32 k-points) and 92 s (75 k-points) on 16 vCPUs (Intel Xeon).", "Together these used 4.6 vCPU-hours."]}}